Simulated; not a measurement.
{"formula": "Tl3AsSe3", "space_group": "R3m", "property": "orbital make-up of the electronic states", "method": {"name": "r²SCAN+rVV10, with Löwdin's projections of the states", "program": "our DFT code", "known_error": "In our tests on 61 crystals, our DFT code and VASP agreed within 0.05 eV on a centre and 1 point on a share nine times in ten, but another choice of orbitals often changes a share by 10 to 60% of itself, and typically moves a centre by 0.1 eV, or by 0.3 for an early metal's d and 0.7 for a metal's p."}, "notes": ["Our DFT code projects the states on free atoms' orbitals, made orthogonal by Löwdin's method, and our own script averages over energy, so counts and shares are approximate.", "A shell's centre is the mean energy of the middle 80% of its filled states, over all its element's atoms, and its marks are the means around their 10% and 90% points. Its count includes its share of the bonds, so a formally empty shell has one too.", "Energies are from the valence-band top, and states are counted down to −17 eV. A shell may have gaps between its marks, so its centre is a mean and needn't be a level. Weight in a distant band can pull a mark far out, and the centre too.", "The shares of the highest filled and the lowest empty state are means over any states that are degenerate with them. Those within 0.3 eV can differ, since a flatter band nearby can outweigh that state.", "The rest of the states lies in shells that aren't named, such as most elements' outer s, or in no orbital, as between the atoms.", "These states are calculated without spin–orbit coupling, which would split Se 4p and Tl 6p.", "The remaining notes are on the crystal's structure and ground state.", "Without spin–orbit coupling, a narrow gap in r²SCAN+rVV10 of a compound of Sb, Te, Hg or Tl can be too wide as well as too narrow."], "values": {"filled_shells": {"Tl 6s": {"electrons_per_atom": 1.8, "centre_eV": -4.63, "lower_mark_eV": -6.2, "upper_mark_eV": -1.0}, "Tl 6p": {"electrons_per_atom": 1.1, "centre_eV": null, "lower_mark_eV": null, "upper_mark_eV": -0.9}, "As 4s": {"electrons_per_atom": 1.7, "centre_eV": -10.67, "lower_mark_eV": -14.3, "upper_mark_eV": -4.1}, "As 4p": {"electrons_per_atom": 2.9, "centre_eV": null, "lower_mark_eV": null, "upper_mark_eV": -1.3}, "Se 4p": {"electrons_per_atom": 4.4, "centre_eV": -2.13, "lower_mark_eV": -5.7, "upper_mark_eV": -0.5}}, "shares_within_0.3_eV_of_the_valence_band_top_percent": {"Se 4p": 74, "Tl 6s": 16, "Tl 6p": 4, "As 4p": 3, "As 4s": 1, "the rest": 2}, "shares_within_0.3_eV_of_the_conduction_band_bottom_percent": {"Tl 6p": 51, "Se 4p": 25, "As 4p": 10, "As 4s": 6, "Tl 6s": 3, "the rest": 5}, "shares_of_the_highest_filled_state_percent": {"Se 4p": 65, "Tl 6s": 30, "Tl 6p": 3, "the rest": 1}, "shares_of_the_lowest_empty_state_percent": {"Tl 6p": 52, "Se 4p": 24, "As 4p": 11, "As 4s": 7, "Tl 6s": 1, "the rest": 4}}, "structure": {"cell": {"a": 9.901, "c": 7.114}, "sites": [["Tl", "9b", 0.1287, 0.8713, 0], ["As", "3a", 0, 0, 0.5905], ["Se", "9b", 0.1257, 0.8743, 0.4427]], "relaxed_in": "r²SCAN+rVV10", "starting_structure": "a calculated one from the Materials Project"}, "ground_state": {"method": "r²SCAN+rVV10", "program": "our DFT code", "energy_above_hull_meV_per_atom": 0, "magnetic_order": "none"}, "notes_on_the_results": {"notes": ["Part of Tl 6p lies far down, among the s bands, which pull its lower mark down to −12.7 eV, and can pull its centre too, which comes out at −3.97 eV, so neither is given as a value.", "Part of As 4p lies far down, among the s bands, which pull its lower mark down to −10.8 eV, and can pull its centre too, which comes out at −4.01 eV, so neither is given as a value."]}, "run_times": {"this_property": ["Our DFT code, r²SCAN+rVV10 single point with density of states (7 atoms, 6×6×6 k-mesh, 10×10×10 k-mesh for the density of states): 19 s on 16 vCPUs (AMD EPYC)."]}}